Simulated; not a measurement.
{"material": "amorphous Hf₅₁Ti₃₉Zr₁₀ oxide", "nominal_atomic_percent": {"Hf": 17.0, "O": 66.67, "Ti": 13.0, "Zr": 3.33}, "how_its_cells_were_made": "The learned potential PET-MAD-S 1.6 cooled 6 melts of about 100 atoms (starting temperature 4000 to 4300 K) at 88 to 280 K/ps, with its pressure corrected to DFT's, to 45% of their starting temperature, and then to 300 K in a few ps. VASP, in r²SCAN+rVV10 without spin, then relaxed each glass's atoms and volume at 0 K. Springs kept the hot anions from pairing. So fast a quench leaves more disorder than a real glass has, and the composition may really crystallise or unmix.", "cells": 6, "density": {"method": "The volume that VASP's r²SCAN+rVV10 gave after the learned potential's quench.", "known_error": "It was 4% from the measured density (root mean square) in 45 oxide glasses and dense films.", "g_per_cm3": 6.92}, "thermal_conductivity": {"method": "Calculated by the harmonic theory of Allen and Feldman, in r²SCAN+rVV10 without spin, by our plane-wave PAW DFT code. That relaxed each cell's atoms again at its volume, to 0.003 eV/Å, and found its force constants by perturbation theory, at 500 eV and Γ. They were interpolated to 4×4×4 wavevectors, with the long-ranged forces of the Born charges. A mode's diffusivity sums its couplings to the others by the heat flux, and we gave that sum's delta function a Gaussian's standard deviation of 1.1 to 1.2 meV, which is four spacings of the lower half of the modes. The modes have Bose–Einstein statistics, and the structure is frozen at every temperature. Anharmonicity, the long free paths of sound waves, any electrons' heat and a film's interfaces are left out.", "known_error": "It usually reads low, and it failed its check on films. For about 55 bulk oxide glasses at room temperature, it gave a median 0.8 of the measured value, and 0.65 to 1.1 for eight in ten. About a quarter of those were measured as diffusivities, which we multiplied by our own heat capacities. For 19 oxide and nitride films the median was 0.8 too, but that range was 0.5 to 1.6, and it predicted the changes between one laboratory's films no better than assuming none. In–Zn and In–Ga–Zn oxides read 0.45 to 0.75, and no oxide of Hf or Zr could be checked. Other temperatures are nearly unchecked, and the cold values can be much lower still, as Si₃N₄'s was at 100 K.", "numerical_tests": "In tests on three to fourteen oxide cells each, other k-points, a higher cutoff or HSE06 moved the value at 300 K by under 2%. Twice the atoms moved Al₂O₃'s by 2%, and SiO₂'s by −1 ± 8%. VASP's force constants, with our own sum, agreed within 3% in two cells.", "at_300_k_w_per_m_k": 0.885, "its_standard_error_over_the_cells": 0.01, "by_cell_at_300_k_w_per_m_k": {"1": 0.831, "2": 0.914, "3": 0.878, "4": 0.907, "5": 0.894, "6": 0.882}, "thermal_diffusivity_at_300_k_mm2_per_s": 0.347, "by_temperature_w_per_m_k": {"100 K": 0.401, "150 K": 0.576, "200 K": 0.711, "250 K": 0.811, "300 K": 0.885, "400 K": 0.978, "500 K": 1.03, "600 K": 1.06}}, "minimum_thermal_conductivity": {"method": "Cahill and Pohl's formula, for comparison, with the speeds of sound from Voigt's averages of VASP's r²SCAN+rVV10 elastic constants. For those a learned potential proposed how the ions follow a strain.", "known_error": "For about 75 oxides and nitrides, the value at 300 K was a median 1.0 times the measured one, and 0.7 to 1.6 for eight in ten. Such cells' Young's moduli average about a fifth under the measured ones, so the speeds are probably a tenth low.", "longitudinal_and_transverse_speeds_km_per_s": [5.07, 2.63], "at_300_k_w_per_m_k": 0.97, "at_high_temperature_w_per_m_k": 1.1}, "thermodynamics": {"method": "Our harmonic sums over the same r²SCAN+rVV10 modes of our DFT code, at constant volume.", "known_error": "They weren't checked against measurements. They leave out anharmonicity, expansion, the glass transition and the configurational entropy.", "heat_capacity_j_per_g_k": {"100 K": 0.146, "150 K": 0.224, "200 K": 0.287, "250 K": 0.334, "300 K": 0.369, "400 K": 0.414, "500 K": 0.439, "600 K": 0.455}, "vibrational_entropy_at_300_k_j_per_k_and_mole_of_atoms": 19.0, "zero_point_energy_mev_per_atom": 70.8}, "vibrations": {"method": "Our sums over the same harmonic r²SCAN+rVV10 modes and Allen–Feldman diffusivities of our DFT code, with the cells pooled. A participation ratio is 1 where all atoms share a mode's energy equally.", "known_error": "They weren't checked against measurements. In four cells of various glasses, VASP's wavenumbers agreed within about 5 cm⁻¹ (root mean square). So small a cell describes the lowest band poorly, and overstates a localised mode's participation ratio.", "columns": ["per cent of the modes", "their mean diffusivity in mm²/s", "per cent of the conductivity at 300 K", "their mean participation ratio at Γ", "per cent of the infrared intensity at Γ, by the Born charges of every cell"], "by_wavenumber_per_cm": {"0 to 50": [1.6, 0.845, 5.2, 0.17, 0.1], "50 to 100": [6.5, 0.499, 12.5, 0.21, 0.6], "100 to 150": [8.8, 0.372, 12.3, 0.25, 1.5], "150 to 200": [8.4, 0.34, 10.4, 0.36, 3.1], "200 to 250": [8.3, 0.322, 9.4, 0.4, 5.7], "250 to 300": [7.9, 0.312, 8.3, 0.41, 8.6], "300 to 350": [7.8, 0.319, 7.9, 0.41, 10.7], "350 to 400": [7.1, 0.313, 6.7, 0.4, 11.7], "400 to 450": [7.1, 0.312, 6.2, 0.38, 11.3], "450 to 500": [6.9, 0.295, 5.2, 0.35, 11.3], "500 to 550": [6.4, 0.293, 4.4, 0.33, 9.3], "550 to 600": [5.5, 0.287, 3.4, 0.32, 7.1], "600 to 650": [4.3, 0.292, 2.4, 0.3, 7.2], "650 to 700": [3.2, 0.315, 1.7, 0.3, 3.7], "700 to 750": [3.0, 0.353, 1.6, 0.29, 2.9], "750 to 800": [3.2, 0.313, 1.4, 0.25, 2.1], "800 to 850": [2.4, 0.245, 0.7, 0.16, 1.6], "850 to 900": [1.3, 0.145, 0.2, 0.09, 0.9], "900 to 950": [0.3, 0.134, 0.0, 0.06, 0.6]}}, "dielectric_response": {"method": "Perturbation theory in r²SCAN+rVV10 by our DFT code, on a shifted 2×2×2 mesh, with the ions' part from the harmonic modes at Γ. One soft mode can dominate that part in a cell, so these are medians over every cell.", "known_error": "These weren't themselves checked against measurements. In 356 oxide cells both constants were a median 2% above those of a method in VASP, whose static constant erred by about 25% against measured oxides. That one was 1.6 to 1.8 times too high for five of nine films with much La or Zr, and only 0.4 to 0.6 of the four highest measured constants, those of Nb₂O₅, SrTa₂O₆, LaLuO₃ and a bismuth borate.", "electronic_dielectric_constant": 4.74, "static_dielectric_constant": 22.4, "mean_born_charges_e": {"Hf": 5.18, "O": -2.54, "Ti": 4.86, "Zr": 5.44}}, "notes_on_the_results": {"remarks": ["1 of the 6 melts showed Bragg peaks at first, and ended amorphous only when cooled again, faster."]}, "run_times": ["r²SCAN+rVV10 relaxation, perturbation theory with a field and Allen–Feldman sums in our DFT code, 6 runs (99 to 102 atoms): 570 to 778 s each on 16 vCPUs (AMD EPYC)."]}